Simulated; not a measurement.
{"formula": "SrLaCu10", "space_group": "Pmmm", "property": "optical response and colour of a metal", "method": {"name": "r²SCAN", "program": "dft", "known_error": "In our tests on 21 metals, its reflectance near 633 nm missed the measured one by 4 percentage points in the median, but by 19 to 28 in copper, TiN and AuAl₂, and in an earlier test by 38 in VN."}, "notes": ["The spectrum is that of independent particles, without local fields or spin–orbit coupling. The free electrons' damping isn't calculated, but taken as 0.1 eV. The transitions between bands are smeared by 0.1 eV, and their lifetimes, which would smooth peaks and dips, are left out.", "A reflectance is a flat surface's at normal incidence, and the colour is that of its mirror reflection in daylight. They and ε are means over polarisations. The film is free-standing and has that mean ε, and the sunlight is AM1.5G. The sphere is far smaller than the wavelength, and a value for a range is a mean over photon energy.", "r²SCAN puts the filled d bands of Cu too high, so any transitions from them begin too low, in a true metal by some tenths of an eV. r²SCAN misplaces the f levels of La, so the transitions from or to them are unreliable.", "The lowest plasmon is taken as the first energy at which ε₁ rises through zero with an ε₂ under 2, or under 5 if that zero is sharp. The strongest peak of energy loss can lie far higher. Over 8 eV ε₁ often grazes zero, so the plasmon can be many eV wide, and another zero could have counted. Its energy hasn't been tested against measurement."], "structure": {"cell": {"a": 4.015, "b": 5.191, "c": 8.971}, "sites": [["Sr", "1a", 0, 0, 0], ["La", "1g", 0, 0.5, 0.5], ["Cu", "1d", 0.5, 0, 0.5], ["Cu", "1f", 0.5, 0.5, 0], ["Cu", "2q", 0, 0, 0.3344], ["Cu", "2r", 0, 0.5, 0.1678], ["Cu", "4v", 0.5, 0.2527, 0.2533]], "relaxed_in": "r²SCAN", "starting_structure": "a calculated one from the Alexandria database"}, "values": {"unscreened_plasma_energy_of_free_electrons_eV": 4.59, "least_unscreened_plasma_energy_over_polarisations_eV": 3.67, "polarisation_of_plasmon_and_onset": "along a", "lowest_plasmon_eV": 8.09, "interband_onset_eV": null, "reflectance_percent": {"450 nm": 50, "550 nm": 56, "633 nm": 63, "650 nm": 67}, "permittivity_at_633_nm": {"ε1": -7.6, "ε2": 8.9}, "interband_ε2": {"0.5 eV": 113, "0.75 eV": 59, "1 eV": 33, "1.25 eV": 20, "1.5 eV": 14, "2 eV": 8.8, "3 eV": 9.5, "5 eV": 6.4}, "plasmonic_quality_−ε1/ε2_at_633_nm": 0.86, "colour_CIELAB": {"L*": 80, "a*": 3, "b*": 6, "C*": 7}, "sunlight_absorbed_by_an_opaque_piece_percent": 30, "daylight_through_a_10_nm_film_percent": 40, "width_of_hyperbolic_range_eV": 0.0, "absorption_of_a_small_sphere_in_water_um2_per_um3": {"400 to 700 nm": 26, "700 to 1350 nm": 3.9}, "mean_interband_ε2_from_800_to_2500_nm": 41}, "ground_state": {"method": "r²SCAN", "program": "dft", "energy_above_hull_meV_per_atom": 1, "magnetic_order": "none"}, "notes_on_the_results": {"notes": ["The free electrons' plasma energy is 4.59 eV (6.0 along a, 3.7 along b and 3.7 along c). The plasmon is given for light polarised along a, where the crystal conducts best. With the transitions between bands, the lowest plasmon lies at 8.09 eV, where that polarisation's ε₁ rises through zero and ε₂, with the free electrons' part, is 1.9.", "Up to 8 eV, the mean ε₂ of the transitions between bands has a local peak of 6.6 at 5.1 eV. For light polarised along a, the ε₂ of the transitions between bands is already over 1 at 0.3 eV, the lowest energy that is looked at, so no onset is given. A clear window, in which it stays under 1 just above the plasmon, is looked for only where the plasmon lies under 5 eV.", "At 633 nm, by axis, ε is −11 + 7.1i along a, −5.8 + 9.1i along b and −5.8 + 10i along c. Depending on the polarisation, it reflects 75% along a, 58% along b and 57% along c, a contrast of 18 points.", "The absorption of a small sphere of it in water has no strong, clear peak between 0.5 and 5 eV, but rises to 71 μm² per μm³ by 5 eV. The sphere's plasmon needs ε₁ near −3.5 and a small ε₂.", "From 4.78 eV to 4.95 eV, ε₁ is negative for one polarisation and positive for another. But to count as hyperbolic it has to be larger in size than ε₂ in both, and no such range is 0.05 eV wide. Within that stretch it comes nearest at 4.88 eV, where ε is −1.2 + 5.5i along a, −0.12 + 6.3i along b and 0.21 + 6.4i along c."]}, "run_times": {"this_property": ["r²SCAN single point with independent-particle optics (12 atoms, 336 k-points, 168-point k-mesh for the optics, 182 bands, k·p interpolation between the k-points): 2.7 min on 4 vCPUs (AMD EPYC)."]}}